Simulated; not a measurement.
{"what": "Modifying a surface, as before an etch: added F, on bare Nb(110)", "coverage": "3 F atoms in the cell, which is 3.3 per nm², or 1/4 for each (1×1) cell of the unreconstructed face", "series": "The coverage changes, through 1, 3, 4, 6, 9, 12, 18 and 24 in the cell.", "method": "Plane-wave PAW DFT in our DFT code, with a smooth cutoff centred on 570 eV, a shifted 3×4 mesh, a dipole correction, and Gaussian smearing of 0.2 eV, extrapolated to zero. Slabs and gases were relaxed in r²SCAN+rVV10. RPBE and rev-vdW-DF2 are single points on the r²SCAN+rVV10 structures and lattice, and of those only rev-vdW-DF2 has dispersion. The cell keeps the untreated lattice, so a modified layer can be strained. Energies have no zero-point, thermal or spin–orbit terms, and none is a barrier. Each slab's energy had a search for lower electronic states, spin-polarised ones included. Each gas is the lowest of a few shapes, in each functional's own lowest spin, which needn't be the measured ground state.", "starting_surface": "Nb₆₀, over 92.1 Å². The slab was cut from the bulk crystal, with 5 atomic layers. The lowest 2 are held at the bulk's places.", "search": "Basin hopping with short anneals, on the learned potentials PET-MAD-XS and PET-MAD-S (1.6), which have no spin, tried 7,738 structures, with the added atoms on the surface, in its bonds and beneath it. The lowest structures with other added elements were also tried here, first on a learned potential. The surface's own atoms could move, but none was added or lost. A structure didn't count if a molecule had come off, if two like added atoms had bonded, if one lay among the held atoms, or if it stood over 6 Å above the starting top. DFT calculated 15 of them and relaxed 11, with PET-MAD-S choosing the optimiser's steps. DFT ranked them without spin, apart from the few that had a search for lower states. The lowest in this cell needn't be the real surface's form, nor one that it can reach.", "known_errors": "This kind's check against measurements passed for structures, and missed for energies and levels. In r²SCAN+rVV10, 25 bond lengths of adatoms on metals, Si and Ge were off by a mean 1.3% (0.03 Å), and the commonest site was right in all 30 layers, though for I on Ni(100) the lowest structure was a rebuilt one, and not the measured overlayer. It overbound H, O, Cl and I on metals by a mean 12% of the bond to the free atom (0.41 eV in 14 cases, against a mark of 8%), and by 28% in the four with a halogen. On those 14, rev-vdW-DF2 erred by 12% and RPBE by 5%. They take the lowest calculated coverage, which can be below the measured one. In r²SCAN+rVV10, eight changes of a work function, ionisation energy or electron affinity were off by a mean 38% (0.51 eV, against a mark of 25%), and 11 of 12 measured signs were right. The largest error was 87% (2.6 eV), for O on diamond, where the search found a rebuilt layer that the real surface needn't have. Against nine measured enthalpies of reactions among main-group gases, the bare electronic energies were off by a mean 2% (0.16 eV) in r²SCAN+rVV10, 8% in RPBE, 5% in rev-vdW-DF2 and 2% in HSE06. Against four of tungsten's fluorides, which also lack spin–orbit coupling, r²SCAN+rVV10 overbound by a mean 7% (0.9 eV). Removal energies haven't been checked against measurements, and aren't etch rates. They can jump by several eV between coverages, with how well the hole heals. Of about 1,600 whose remaining atoms another calculation also reached, a fifth were over 10% lower with the rest in its lowest known form. RPBE's removal energies can be far below the others'. In one test each on Si, TiN and HfO₂, relaxing the slabs in RPBE at its own volume raised them by 1, 5 and 19% (up to 0.65 eV), which closed under a fifth of that difference. A second search, twice as hard and from another seed, ended over 0.05 eV a cell above or below the first in 3 of 78 plain overlayers, and in 33 of 76 rebuilt layers. Those 33 differed by a median 3% of the mean reaction energy (0.04 eV), and four by over 10%. On the same structures and one k-point, VASP differed from our DFT code by a mean 0.7% in both 173 reaction energies (0.01 eV) and 100 removal energies (0.03 eV).", "lowest_structure_in_r²SCAN+rVV10": "The added atoms lie on the surface, and break none of its back bonds.", "reaction_energies_eV (negative is downhill)": [{"reaction": "1/2 F₂(g) → F(surface)", "mean_from_the_starting_surface": {"r²SCAN+rVV10": -5.15, "RPBE": -4.4, "rev-vdW-DF2": -4.77}, "methods_on_its_sign": "they agree", "mean_from_1_to_3_in_the_cell": {"r²SCAN+rVV10": -5.19, "RPBE": -4.44, "rev-vdW-DF2": -4.81}}, {"reaction": "F(g) → F(surface)", "mean_from_the_starting_surface": {"r²SCAN+rVV10": -6.01, "RPBE": -5.38, "rev-vdW-DF2": -5.95}, "methods_on_its_sign": "they agree"}, {"reaction": "HF(g) → F(surface) + 1/2 H₂(g)", "mean_from_the_starting_surface": {"r²SCAN+rVV10": -2.33, "RPBE": -1.7, "rev-vdW-DF2": -2.06}, "methods_on_its_sign": "they agree"}], "taking_off_an_atom": {"about": "The energy to take one atom of the surface into the gas, alone or with ligands from within 5 Å. PET-MAD-S ranked up to 12 unlike atoms that have enough within that reach, mostly with only their own and the nearest others, and DFT relaxed what the easiest of those left behind. That had no further search, so each value is an upper bound on its reaction's energy in this cell. A lone atom was taken from a modified site. Bonds and moves are net changes, since a like atom can drop into the hole. Only these products were tried.", "from_this_surface": [{"leaves_as": "Nb(g)", "its_unpaired_electrons_in_r²SCAN+rVV10": 5, "energy_eV": {"r²SCAN+rVV10": 8.08, "RPBE": 7.52, "rev-vdW-DF2": 8.6}, "methods_on_the_sign": "they agree", "bonds_cut": {"Nb–Nb": 6, "Nb–F": 1}, "net_bonds_gained_by_the_rest": {"Nb–F": 1}, "atoms_tried": 2, "largest_move_of_the_rest_Å": 0.99}, {"leaves_as": "NbF₃(g)", "its_unpaired_electrons_in_r²SCAN+rVV10": 2, "energy_eV": {"r²SCAN+rVV10": 7.64, "RPBE": 5.57, "rev-vdW-DF2": 7.1}, "methods_on_the_sign": "they agree", "bonds_cut": {"Nb–Nb": 6, "Nb–F": 9}, "its_ligands": "It had none of its 3 ligands, and took 3 from other atoms.", "atoms_tried": 2, "largest_move_of_the_rest_Å": 0.2}], "from_the_starting_surface": [{"leaves_as": "Nb(g)", "its_unpaired_electrons_in_r²SCAN+rVV10": 5, "energy_eV": {"r²SCAN+rVV10": 8.08, "RPBE": 7.62, "rev-vdW-DF2": 8.63}, "methods_on_the_sign": "they agree", "bonds_cut": {"Nb–Nb": 6}, "atoms_tried": 2, "largest_move_of_the_rest_Å": 0.13}]}, "the_modified_layer": {"about": "All in r²SCAN+rVV10, as means over each group. For the surface's own atoms, two numbers are the values before and after the modification. Bonds are judged by distance. A back bond joins two of the starting surface's atoms, other than H and terminal groups, and counts as broken once it's 25% longer or another atom has gone into it. ICOHP (more negative for a stronger covalent bond, and not a bond energy) and the bond order ICOBI come from our DFT code's own, still provisional projection, and compare only between bonds of the same elements. Bader's charges are left out where their basins are in doubt. Löwdin's depend on the projection, and show only trends.", "added_atoms": [{"atoms": "3 F, bonded to 3 Nb", "height_over_those_Å": 1.35, "Bader_charge_e": -0.8, "Löwdin_charge_e": -0.49, "F–Nb": {"length_Å": 2.245, "range_Å": [2.21, 2.3], "ICOHP_eV": -2.11, "ICOBI": 0.22}}], "lowest_and_highest_added_atom_over_the_starting_top_Å": [1.41, 1.41], "mean_distance_to_the_nearest_like_added_atom_Å": {"F": 5.71}, "the_surface's_atoms": [{"atoms": "9 Nb, bonded to 1 F of the added atoms", "rise_Å": 0.06, "Bader_charge_e": [-0.1, 0.15], "change_of_Löwdin_charge_e": 0.17, "back_bonds_an_atom": {"before": 6.0, "kept": 6.0}, "kept_back_bonds": {"to": "Nb", "length_Å": [2.827, 2.844], "ICOHP_eV": [-2.13, -2.01], "ICOBI": [0.602, 0.571]}}], "broken_back_bonds_in_the_cell": 0}, "levels_eV": {"work_function_before_and_after": {"r²SCAN+rVV10": [4.69, 4.47], "RPBE": [4.38, 4.2], "rev-vdW-DF2": [4.72, 4.58]}, "its_change": {"r²SCAN+rVV10": -0.22, "RPBE": -0.19, "rev-vdW-DF2": -0.14}}, "other_structures": {"others_that_r²SCAN+rVV10_relaxed_to_within_0.01_to_0.2_eV_a_cell": 5}, "structure": {"about": "Relaxed in r²SCAN+rVV10, in Cartesian Å, and without its 36 deepest atoms.", "cell": [[10.925, 0.0, 0.0], [-3.973, 8.427, 0.0], [0.0, 0.0, 29.0]], "added": ["F 0.73 2.31 12.63", "F 1.73 7.93 12.63", "F 6.69 5.12 12.63"], "others": ["Nb 9.91 2.08 11.29", "Nb -0.03 7.70 11.29", "Nb 4.94 4.89 11.29", "Nb -2.94 6.33 11.29", "Nb 2.02 3.52 11.29", "Nb 6.99 0.71 11.29", "Nb 7.48 3.45 11.25", "Nb 1.52 0.64 11.25", "Nb 2.51 6.26 11.25", "Nb 5.43 7.80 11.15", "Nb -0.53 4.99 11.15", "Nb 4.43 2.18 11.15", "Nb 6.46 5.61 9.02", "Nb 0.50 2.81 9.02", "Nb 1.49 8.42 9.02", "Nb 5.96 2.80 8.99", "Nb -3.97 8.42 8.99", "Nb 1.00 5.61 8.99", "Nb 3.97 7.02 8.99", "Nb 8.94 4.21 8.99", "Nb 2.98 1.40 8.99", "Nb 8.44 1.41 8.95", "Nb -1.49 7.02 8.95", "Nb 3.48 4.22 8.95"]}, "run_times": ["r²SCAN+rVV10 relaxation of the starting surface in our DFT code, with other functionals' single points (60 atoms): 4,044 s on 16 vCPUs (Intel Xeon).", "r²SCAN+rVV10 relaxations of a gas in our DFT code, with other functionals' single points, 6 runs (1 to 4 atoms): 29 to 1,851 s each on 8 vCPUs (AMD EPYC, AMD EPYC 9755).", "relaxations with the treatment undone, on the learned potential PET-MAD-S (1.6): 35 s on 32 vCPUs (Intel Xeon 6975P-C).", "r²SCAN+rVV10 relaxations of the surfaces that products leave behind, in our DFT code, with other functionals' single points, 2 runs (59 to 62 atoms): 915 to 2,391 s each on 32 vCPUs (AMD EPYC).", "basin hopping on the learned potentials PET-MAD-XS and PET-MAD-S (1.6), 2 runs (63 atoms): 523 to 673 s each on 16 vCPUs (AMD EPYC).", "r²SCAN+rVV10 relaxations of a coverage's candidates in our DFT code, with other functionals' single points (63 atoms): 3,371 s on 32 vCPUs (AMD EPYC).", "relaxations with a learned potential, and not DFT, 3 runs (63 atoms): 1 s each on one shared H100."]}